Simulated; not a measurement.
{"formula": "Ba2Pd4ZnGe3", "space_group": "P-4m2", "property": "Bader charges", "method": {"name": "r²SCAN, with Bader's analysis of the density", "program": "our DFT code", "known_error": "In our tests on over 100 crystals, our DFT code's and VASP's mean charges of an element differed by 0.01 e in the median, and by about 0.3 e at most, in perchlorates, where our DFT code's match a calculation with all the electrons."}, "notes": ["Sites are numbered by element in the order of the structure's list, and are given only where an element's atoms differ by 0.05 e or more.", "A Bader charge is not an oxidation state: in a salt it's usually smaller, and in an alloy it also counts how the atoms share the space.", "Our own script averages the atoms' charges, and gives any maximum of the density on a bond between two like atoms of a non-metal or metalloid to those atoms.", "Electrons between the atoms, as in an electride, count as an atom's unless the density has a maximum there."], "values": {"mean_charges_e": {"Ba": 1.27, "Pd": -0.65, "Zn": 0.25, "Ge": -0.06}, "charges_of_unlike_sites_e": {"Pd1": -0.54, "Pd2": -0.55, "Pd3": -0.76, "Ge1": -0.12, "Ge2": -0.03}, "mean_basin_volumes_Å3": {"Ba": 24.5, "Pd": 21.7, "Zn": 15.7, "Ge": 19.5}}, "structure": {"cell": {"a": 4.517, "c": 10.293}, "sites": [["Ba", "2g", 0, 0.5, 0.2525], ["Pd", "1a", 0, 0, 0], ["Pd", "1b", 0.5, 0.5, 0], ["Pd", "2g", 0, 0.5, 0.6242], ["Zn", "1c", 0.5, 0.5, 0.5], ["Ge", "1d", 0, 0, 0.5], ["Ge", "2g", 0, 0.5, 0.8831]], "relaxed_in": "r²SCAN", "starting_structure": "a calculated one from the Alexandria database"}, "ground_state": {"method": "r²SCAN", "program": "our DFT code", "energy_above_hull_meV_per_atom": 64, "magnetic_order": "none"}, "run_times": {"this_property": ["Our DFT code, r²SCAN single point with Bader charges (10 atoms, 432 k-points): 51 s on 4 vCPUs (AMD EPYC)."]}}